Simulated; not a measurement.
{"formula": "Na2SrBr2Cl2", "space_group": "C2/m", "property": "relaxed structure and formation energy", "method": {"name": "r²SCAN+rVV10", "program": "dft"}, "notes": ["A learned potential took the relaxation's first steps, and DFT finished it. No distortion of lower symmetry was looked for, except any that an order of spins or orbitals brings, so the crystal may be unstable against one.", "The hull is built from a list of measured and predicted phases of these elements, in the same method. Most of those were relaxed by a learned potential and then loosely by DFT, which in a few left the potential's cell as it was.", "The formation energy is relative to bcc Na, fcc Sr (ferromagnetic in r²SCAN+rVV10, unlike the real metal; the moments lower that metal by about 8 meV per Sr atom), solid Br₂ and Cl₂ molecules.", "Our list of phases has no other structure of this formula, so none was compared.", "The gap of a halide in r²SCAN+rVV10 is typically 25 to 35% too narrow, by our tests."], "structure": {"cell": {"a": 14.787, "b": 4.233, "c": 6.914, "beta": 111.83}, "sites": [["Na", "4i", 0.2754, 0, 0.2859], ["Sr", "2a", 0, 0, 0], ["Br", "4i", 0.1215, 0, 0.4561], ["Cl", "4i", 0.3626, 0, 0.9982]], "relaxed_in": "r²SCAN+rVV10", "before_relaxation": {"source": "a calculated one from the Alexandria database", "space_group": "P-1", "cell": {"a": 4.42, "b": 7.232, "c": 7.644, "alpha": 67.96, "beta": 78.12, "gamma": 86.68}, "sites": [["Na", "2i", 0.3546, 0.3033, 0.4257], ["Sr", "1a", 0, 0, 0], ["Br", "2i", 0.11, 0.44, 0.7525], ["Cl", "2i", 0.4082, 0.0189, 0.2565]]}}, "values": {"formation_energy_eV_per_atom": -2.199, "energy_above_hull_meV_per_atom": 92, "cohesive_energy_eV_per_atom": 3.6, "band_gap_eV": 4.78, "gap_is_direct": false, "least_direct_gap_eV": 4.79, "density_g_per_cm3": 3.01, "volume_Å3_per_atom": 28.69, "magnetic_order": "none", "dimensions_of_bonding": 3, "is_polar": false, "nearest_neighbours_Å": {"Na–Cl": 2.74, "Na–Br": 2.82, "Sr–Cl": 2.93}, "neighbours": {"Na": "3 Cl (1 at 2.74 and 2 at 3.09 Å) and 3 Br (2 at 2.82 and 1 at 2.92 Å) [NaCl₃Br₃ octahedron, uneven bonds, angles 80 to 100°]", "Sr": "4 Cl at 2.93 Å and 2 Br at 2.99 Å [SrCl₄Br₂ octahedron, angles 81 to 99°]", "Br": "3 Na (2 at 2.82 and 1 at 2.92 Å) and 1 Sr at 2.99 Å", "Cl": "3 Na (1 at 2.74 and 2 at 3.09 Å) and 2 Sr at 2.93 Å"}, "shortest_distances_of_other_pairs_Å": {"Na–Sr": 3.81, "Na–Na": 3.93}, "lowest_mixture_of_other_formulas": [{"formula": "SrBrCl", "space_group": "Pnma", "share_of_atoms": 0.429, "formation_energy_eV_per_atom": -2.713, "structure_is_from": "our own calculations"}, {"formula": "NaBr", "space_group": "Fm-3m", "share_of_atoms": 0.286, "formation_energy_eV_per_atom": -1.8, "structure_is_from": "the Materials Project"}, {"formula": "NaCl", "space_group": "Fm-3m", "share_of_atoms": 0.286, "formation_energy_eV_per_atom": -2.147, "structure_is_from": "the Materials Project"}], "energy_above_that_mixture_meV_per_atom": 92}, "notes_on_the_results": {"notes": ["The crystal's relaxation began in space group P-1 with 7 atoms in the primitive cell, and ended within 0.03 Å of the higher symmetry of space group C2/m.", "Through its 3 Br and 3 Cl, Na shares a face with 1 Sr, edges with 6 Na, and corners with 6 Sr. Through its 2 Br and 4 Cl, Sr shares faces with 2 Na, edges with 2 Sr, and corners with 12 Na.", "No moments survive from a start with parallel spins.", "The band gap is indirect, from a point near k = (0, 0.14, 0.01) to Γ. At their nearest, the two edges' k-points lie 0.21 Å⁻¹ apart. The least direct gap lies at Γ. Here k is in the reciprocal axes of the conventional cell."], "on_the_method": {"known_error": "On compounds with a large volume per atom in our tests, it missed measured formation enthalpies by 0.06 eV per atom and volumes by 1.7% on average. Its competing phases and elements may have used any of our builds. Put on one zero, their energies agreed within 0.13 meV per atom in nine of ten, but about one magnetic run in fifty ended in another state."}}, "run_times": {"relaxation_and_ground_state": ["The learned potential PET-MAD, first guess at the structure, which DFT may not use (7 atoms): 10 s on 4 vCPUs (AMD EPYC).", "r²SCAN+rVV10 single point (7 atoms, 54 k-points, spin-polarised): 24 s on 4 vCPUs (Intel Xeon).", "r²SCAN+rVV10 relaxation, 3 runs (7 atoms): from 7 s (54 k-points, 2 steps) to 18 s (210 k-points, 2 steps) on 16 vCPUs (Intel Xeon), summing to 35 s.", "r²SCAN+rVV10 single point with band energies (7 atoms, 54 k-points, bands at 184 k-points): 8 s on 16 vCPUs (Intel Xeon).", "r²SCAN+rVV10 single point with band energies (7 atoms, 54 k-points, bands at 8 k-points): 15 s on 4 vCPUs (Intel Xeon).", "Together these used 15 vCPU-minutes."]}}